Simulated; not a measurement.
{"material": "amorphous Si₄₃Se₅₇", "family": "infrared chalcogenide glasses", "design": {"base": "Se", "second": "Si", "second_percent": 43, "third": null, "third_percent": 0, "fourth": null, "fourth_percent": 0}, "nominal_atomic_percent": {"Se": 57.0, "Si": 43.0}, "method": "One cell of this glass, which learned potentials quenched from the melt and DFT then relaxed. One cell's values scatter about the glass's. The melts were cooled under a load, which was chosen to bring six trial glasses near their measured densities. So fast a quench leaves more disorder than a real glass has, and the composition may really crystallise or unmix. VASP then calculated the cells in r²SCAN+rVV10 at one k-point, without spin. A cell counts as relaxed if no force is over 0.15 eV/Å. A learned potential proposes how the ions follow a strain or a field, and directions in which it slides are pinned. That can leave one cell's modulus a fifth too high. The moduli are Voigt's averages, an upper bound. Neighbours are counted within 0.4 Å of the sum of their covalent radii but not across four-membered rings, and their means are over the atoms. The mean bond length averages each kind of bond's median. The formation energy is from the elements' crystals and molecules, whose runs had their own cutoff and k-meshes, with no correction. The electrons' responses are plain r²SCAN's. The spectrum is of independent electrons on a finer mesh, with the empty bands raised by HSE06's shift. Tauc's line is fitted where α is 100,000 to 400,000 per cm. The index is at 1550 nm, from that spectrum alone. The index leaves out the defects' absorption, below the Tauc gap or under 0.25 eV in r²SCAN. A nearly gapless cell's index can be a fifth from the others'.", "check_against_measurements": {"summary": "Against measurements on chalcogenide films and glasses, this method's mean error, and its root-mean-square error in a change, were: density 3% low and 4% (32 cases, and 1 with no value); Young's modulus 14% low and 20% (32 cases); index 7% high and 11% (18 cases); dielectric constant κ 4% high and 24% (8 cases, and 2 with no value); Tauc gap 22% low and 29% (27 cases). Over amorphous materials of all sorts, they were 1% high and 2% for 50 bond lengths, and 1% high and 13% for 53 coordination numbers. Between like materials the Tauc gap did no better than predicting no change. There were too few cases to judge dielectric constant κ. No formation energy or thermal conductivity was compared.", "properties": {"density": {"bar": "met", "least_change_taken_as_resolved": "10%"}, "Young's modulus": {"bar": "missed, with an error in a change of 20%, against a bar of 13% and 44% for predicting no change", "least_change_taken_as_resolved": "22%"}, "refractive index": {"bar": "missed, with an error in a change of 11%, against a bar of 3.5% and 22% for predicting no change", "least_change_taken_as_resolved": "13%"}, "mean bond length": {"bar": "missed, with an error in a change of 2.7% among films, against a bar of 2% and 22% for predicting no change", "least_change_taken_as_resolved": "4%"}, "mean coordination number": {"bar": "missed, with an error in a change of 13% (15% among films), against a bar of 10% and 69% for predicting no change", "least_change_taken_as_resolved": "17%"}}, "failed": {"Tauc gap, between like materials": "an error in a change of 29%, against a bar of 9% and 24% for predicting no change"}}, "atoms_in_the_cell": {"Se": 57, "Si": 43}, "density_g_per_cm3": 3.08, "youngs_modulus_gpa": 18.901, "mean_coordination": 2.88, "mean_bond_length_angstrom": 2.309, "formation_energy_ev_per_atom": -0.307, "bulk_modulus_gpa": 13.22, "shear_modulus_gpa": 7.49, "failures": [], "structure_from_the_learned_potential": {"cubic_cell_side_angstrom": 14.514, "positions_angstrom": {"Se": [[1.047, 8.484, 13.061], [3.526, 8.769, 4.222], [14.315, 6.618, 1.824], [10.461, 12.594, 9.608], [2.796, 14.282, 12.892], [3.337, 2.969, 0.458], [10.419, 6.477, 10.606], [2.356, 10.539, 1.482], [5.071, 5.479, 5.928], [0.704, 3.445, 7.356], [6.756, 0.316, 5.154], [8.32, 2.826, 14.307], [9.534, 9.962, 3.092], [13.783, 7.433, 10.219], [6.453, 2.964, 8.097], [1.567, 2.941, 11.638], [13.093, 4.343, 13.848], [1.143, 11.567, 5.023], [13.406, 5.093, 4.965], [3.154, 0.903, 8.794], [6.361, 0.024, 1.455], [5.295, 2.328, 11.768], [3.358, 4.904, 9.306], [0.113, 2.871, 2.186], [12.083, 8.029, 13.686], [8.693, 1.716, 10.999], [7.056, 8.207, 4.895], [11.725, 2.016, 5.891], [3.508, 8.268, 7.743], [11.178, 9.318, 8.515], [14.423, 14.201, 7.194], [9.421, 9.911, 11.807], [4.535, 12.455, 4.082], [9.128, 0.62, 7.725], [6.783, 5.065, 10.825], [8.314, 6.398, 7.715], [2.559, 5.252, 3.56], [4.14, 11.104, 12.502], [11.686, 12.067, 1.493], [6.316, 8.646, 10.378], [4.117, 6.091, 12.941], [6.053, 13.63, 10.389], [6.197, 10.784, 7.511], [13.752, 0.301, 0.131], [12.797, 3.41, 10.196], [10.572, 14.191, 13.29], [13.747, 14.2, 3.598], [11.718, 11.842, 5.982], [13.657, 14.296, 11.048], [8.639, 6.805, 13.647], [1.707, 11.804, 9.37], [5.342, 7.918, 1.275], [10.632, 1.229, 2.178], [7.834, 12.028, 14.003], [8.37, 3.676, 5.234], [2.484, 0.799, 4.684], [13.11, 10.908, 11.472]], "Si": [[14.367, 1.757, 10.294], [3.192, 8.434, 1.884], [11.097, 10.578, 10.432], [12.515, 0.737, 12.783], [8.217, 11.483, 6.735], [7.269, 1.478, 12.78], [8.518, 13.687, 6.064], [9.581, 3.306, 12.42], [3.123, 6.56, 10.896], [4.032, 8.573, 9.96], [7.946, 10.343, 4.688], [2.529, 5.019, 14.228], [7.604, 12.59, 1.707], [1.838, 13.554, 6.079], [11.703, 0.549, 4.12], [2.88, 10.994, 3.695], [5.049, 12.165, 8.936], [3.405, 1.944, 12.953], [11.989, 2.99, 12.337], [6.339, 11.271, 3.234], [13.808, 2.929, 5.633], [5.746, 9.007, 3.24], [8.796, 5.427, 11.809], [7.678, 1.911, 6.527], [0.611, 4.722, 12.87], [2.063, 6.379, 1.609], [6.619, 6.694, 9.241], [0.387, 1.586, 4.064], [7.064, 4.724, 6.765], [10.381, 13.26, 4.732], [4.623, 6.304, 8.002], [10.336, 11.281, 7.715], [4.816, 13.276, 12.347], [11.657, 14.216, 0.787], [10.214, 7.865, 12.412], [3.616, 10.852, 10.27], [6.577, 13.93, 13.761], [0.986, 1.382, 8.29], [3.085, 13.204, 8.094], [9.762, 12.214, 2.719], [13.513, 8.757, 12.081], [0.917, 6.672, 11.592], [0.305, 4.892, 3.235]]}}, "structure_relaxed_by_dft": {"cubic_cell_side_angstrom": 14.547, "positions_angstrom": {"Se": [[1.071, 8.537, 13.129], [3.498, 8.754, 4.199], [14.511, 6.442, 1.519], [10.435, 12.591, 9.653], [2.922, 0.157, 13.164], [4.1, 3.112, 0.941], [10.453, 6.547, 10.628], [2.353, 10.514, 1.487], [5.045, 5.521, 6.012], [0.677, 3.428, 7.225], [6.741, 0.322, 5.21], [8.461, 2.845, 14.369], [9.492, 10.004, 3.178], [13.876, 7.316, 10.35], [6.454, 2.965, 8.163], [1.277, 2.833, 11.495], [13.084, 4.373, 13.749], [1.14, 11.56, 5.049], [13.482, 5.024, 4.69], [2.965, 0.895, 8.896], [6.423, 0.035, 1.485], [5.52, 2.364, 11.935], [3.379, 4.973, 9.387], [0.377, 2.749, 2.056], [12.132, 8.065, 13.73], [8.818, 1.706, 11.027], [7.027, 8.263, 4.994], [11.781, 2.0, 5.808], [3.553, 8.367, 7.853], [11.112, 9.324, 8.519], [14.392, 14.184, 7.142], [9.468, 9.942, 11.884], [4.519, 12.463, 4.098], [9.16, 0.647, 7.726], [6.846, 5.071, 10.829], [8.315, 6.419, 7.753], [2.642, 5.305, 3.501], [3.99, 11.356, 12.583], [11.64, 12.062, 1.491], [6.337, 8.708, 10.449], [4.197, 6.167, 13.014], [5.948, 13.811, 10.422], [6.169, 10.909, 7.607], [13.705, 0.256, 0.021], [12.349, 3.335, 10.036], [10.518, 14.178, 13.292], [13.764, 14.16, 3.539], [11.676, 11.868, 6.0], [13.49, 14.372, 10.899], [8.696, 6.794, 13.696], [1.679, 11.776, 9.368], [5.437, 7.931, 1.349], [10.636, 1.198, 2.142], [7.751, 11.973, 14.082], [8.326, 3.699, 5.265], [2.498, 0.71, 4.656], [13.176, 10.874, 11.397]], "Si": [[14.127, 1.898, 10.206], [3.202, 8.356, 1.834], [11.111, 10.579, 10.458], [12.451, 0.721, 12.704], [8.185, 11.559, 6.783], [7.424, 1.468, 12.843], [8.538, 13.75, 6.071], [9.63, 3.32, 12.445], [3.163, 6.602, 11.021], [4.037, 8.642, 10.088], [7.892, 10.394, 4.764], [2.834, 4.548, 14.126], [7.576, 12.603, 1.728], [1.81, 13.56, 6.089], [11.733, 0.512, 4.059], [2.862, 10.983, 3.679], [4.993, 12.289, 9.028], [3.712, 2.382, 13.335], [11.98, 3.006, 12.287], [6.321, 11.301, 3.275], [13.864, 2.906, 5.477], [5.717, 9.037, 3.31], [8.851, 5.446, 11.822], [7.663, 1.93, 6.576], [0.689, 4.55, 12.929], [2.267, 6.204, 1.368], [6.647, 6.75, 9.308], [0.428, 1.499, 3.96], [7.045, 4.74, 6.824], [10.374, 13.3, 4.727], [4.635, 6.373, 8.088], [10.3, 11.303, 7.747], [4.75, 13.542, 12.466], [11.634, 14.204, 0.726], [10.258, 7.887, 12.471], [3.592, 10.943, 10.372], [6.646, 13.98, 13.808], [0.81, 1.388, 8.278], [3.004, 13.259, 8.136], [9.732, 12.249, 2.733], [13.583, 8.745, 12.112], [0.983, 6.621, 11.785], [0.456, 4.829, 3.042]]}}, "run_times": ["melt and quench on a learned NEP in LAMMPS, and an anneal on PET-MAD-S 1.6, 6 runs (100 atoms): 705 to 1,610 s each on 4 vCPUs (AMD EPYC, Intel Xeon).", "r²SCAN+rVV10 relaxation in VASP, 6 runs (100 atoms): 962 to 4,978 s each on 16 vCPUs (AMD EPYC, Intel Xeon).", "r²SCAN response to a field in VASP, 4 runs (100 atoms): 1,030 to 2,375 s each on 16 vCPUs (AMD EPYC).", "r²SCAN+rVV10 force constants in VASP, with no result, 2 runs: 266 to 444 s each on 16 vCPUs (AMD EPYC).", "r²SCAN+rVV10 elastic constants in VASP, 6 runs (100 atoms): 718 to 2,112 s each on 16 vCPUs (AMD EPYC, Intel Xeon).", "HSE06 levels in VASP, 4 runs (100 atoms): 116 to 367 s each on 16 vCPUs (AMD EPYC, Intel Xeon).", "r²SCAN optical spectrum in VASP, 4 runs (100 atoms): 440 to 597 s each on 16 vCPUs (AMD EPYC).", "r²SCAN+rVV10 force constants in VASP, 2 runs (100 atoms): 423 to 638 s each on 16 vCPUs (AMD EPYC, Intel Xeon)."]}